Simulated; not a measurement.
{"formula": "CsTh2(PO4)3", "space_group": "C2/c", "property": "elastic stiffness", "method": {"name": "r²SCAN, from the stresses under strains of about 1% with the atoms relaxed, at 0 K", "program": "dft", "known_error": "In our tests of r²SCAN on semiconductors and insulators without moments, the bulk modulus was typically 6% from the measured one (167 crystals), and the shear modulus 4%, mostly too high (57)."}, "notes": ["The constants are the independent ones, in Voigt's notation, with x along a and y in the plane of a and b.", "The first three moduli are a polycrystal's, as Hill's means of Reuss's and Voigt's bounds, and they give the sound speeds and the Debye temperature. The hydrostatic bulk modulus is a single crystal's, in the limit of zero pressure. The minimum conductivity is Cahill's estimate of what vibrations alone would carry in the same solid fully disordered, at high temperature, and isn't the crystal's.", "An elastically stable crystal can still have unstable vibrations.", "The values leave out spin–orbit coupling.", "The remaining notes are on the crystal's structure and ground state.", "The gap in r²SCAN is typically 20 to 30% too narrow, by our tests."], "structure": {"cell": {"a": 17.996, "b": 6.992, "c": 8.189, "beta": 103.22}, "sites": [["Cs", "4e", 0, 0.0879, 0.25], ["Th", "8f", 0.155, 0.4065, 0.0318], ["P", "4e", 0, 0.5889, 0.25], ["P", "8f", 0.1929, 0.0918, 0.6791], ["O", "8f", 0.0275, 0.2937, 0.9108], ["O", "8f", 0.0718, 0.4694, 0.2428], ["O", "8f", 0.1473, 0.0931, 0.1445], ["O", "8f", 0.156, 0.2563, 0.5681], ["O", "8f", 0.2044, 0.1521, 0.8671], ["O", "8f", 0.2229, 0.4466, 0.3304]], "relaxed_in": "r²SCAN", "starting_structure": "a calculated one from the Materials Project"}, "values": {"bulk_modulus_GPa": 98.3, "shear_modulus_GPa": 46.9, "young_modulus_GPa": 121, "poisson_ratio": 0.29, "elastically_stable": true, "elastic_constants_GPa": {"C11": 176, "C12": 56.4, "C13": 54.3, "C22": 225, "C23": 66.6, "C33": 145, "C44": 45.4, "C55": 49.6, "C66": 28.8, "C15": 5.9, "C25": 7.1, "C35": 0.3, "C46": 4.3}, "density_g_per_cm3": 5.84, "hydrostatic_bulk_modulus_GPa": 96.6, "bulk_modulus_bounds_GPa": [96.6, 100], "shear_modulus_bounds_GPa": [44.5, 49.3], "universal_anisotropy_index": 0.57, "bulk_over_shear_modulus": 2.09, "young_moduli_along_x_y_z_GPa": [150, 188, 116], "linear_compressibilities_along_x_y_z_per_TPa": [3.59, 2.22, 4.55], "longitudinal_sound_speed_km_per_s": 5.25, "transverse_sound_speed_km_per_s": 2.84, "mean_sound_speed_km_per_s": 3.16, "debye_temperature_K": 392, "minimum_lattice_thermal_conductivity_W_per_m_K": 1.0}, "measured": ["Measured on CsTh2(PO4)3 (monoclinic, Cc): density 6.014 g/cm³ (X-ray diffraction)."], "ground_state": {"method": "r²SCAN", "program": "dft", "energy_above_hull_meV_per_atom": 0, "magnetic_order": "none"}, "run_times": {"this_property": ["r²SCAN relaxation in a fixed cell for the elastic constants, 9 runs (36 atoms, 48 k-points): from 25 s (3 steps) to 71 s (6 steps) on 16 vCPUs (AMD EPYC), summing to 6.4 min."]}}